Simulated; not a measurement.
{"formula": "FeCr2O8(NO2)", "space_group": "C2/m", "property": "refractive index and optical absorption", "method": {"name": "r²SCAN+U+rVV10 by independent particles, moved to HSE06's gap, without excitons, local fields, phonons or spin–orbit coupling", "program": "dft", "known_error": "We have no test on magnets, and in our tests on 54 other crystals with direct gaps over 1.2 eV, it missed the refractive index measured below the gap by 3% on average."}, "notes": ["In a magnet one shift for all transitions is crude, and those within an ion's own shell, which colour many such crystals, are missing. Local fields would lower the index and the absorption most for light polarised perpendicular to its layers. In our tests on four layered semiconductors, that index less the one within the layers was 0.2 to 0.6 too high, so a large birefringence may be half the real one, and a small one many times too small or of the wrong sign.", "The onsets share the error of HSE06's gap. In our tests on 44 magnetic insulators of 3d metals, HSE06 missed the measured gap, mostly an edge of absorption, by 0.7 eV on average, and was usually too wide.", "The remaining notes are on the crystal's structure and ground state.", "In our tests on oxides, the gap in r²SCAN with a U missed measured ones by 0.5 eV on average, and was about as often too wide as too narrow.", "r²SCAN+U+rVV10 can choose the wrong magnetic order, or give one to a crystal that really has none."], "values": {"refractive_index_at_long_wavelengths": 2.19, "electronic_permittivity": 4.8, "refractive_index_at_589_nm": 2.32, "refractive_index_at_589_nm_by_polarisation": {"at 3° from c": 2.26, "along b": 2.31, "nearly perpendicular to the bc plane": 2.39}, "birefringence_at_long_wavelengths": 0.114, "birefringence_at_589_nm": 0.126, "abbe_number": 11, "onset_of_direct_absorption_at_1_per_μm_eV": 3.18, "onset_above_band_gap_eV": 0.05, "onset_of_direct_absorption_at_10_per_μm_eV": 3.55, "direct_absorption_at_589_nm_per_μm": 0, "efficiency_of_an_ideal_solar_cell_0.5_μm_thick_by_direct_absorption_percent": 2.9}, "structure": {"cell": {"a": 8.475, "b": 5.535, "c": 7.637, "beta": 104.39}, "sites": [["Fe", "2a", 0, 0, 0], ["Cr", "4i", 0.4046, 0, 0.2003], ["N", "2c", 0, 0, 0.5], ["O", "4i", 0.1343, 0, 0.5611], ["O", "4i", 0.2415, 0, 0.0313], ["O", "4i", 0.3497, 0, 0.3843], ["O", "8j", -0.0145, 0.2513, 0.8085]], "relaxed_in": "r²SCAN+U+rVV10 (U = 2.5 eV on Fe and 1 eV on Cr)", "starting_structure": "a calculated one from the Alexandria database"}, "ground_state": {"method": "r²SCAN+U+rVV10", "program": "dft", "energy_above_hull_meV_per_atom": 65, "magnetic_order": "antiferromagnetic"}, "notes_on_the_results": {"notes": ["Every transition is moved up by 0.99 eV, which makes the least direct gap 3.13 eV, as in HSE06. That is also its band gap.", "The transition across r²SCAN+U+rVV10's least direct gap is weak: its Kane energy 2|p|²/m is 0.07 eV, as a mean over polarisations. The first transition at that point whose mean Kane energy is 1 eV or more lies 2.98 eV higher.", "Some polarisation reaches 1 per μm at 3.13 eV, and at 3.27 eV all of them do, a spread of 0.13 eV. The first polarisation lies at 32° from a and the last at 49° from c, 87° apart.", "Up to 10 eV, the mean ε₂, smoothed by 0.1 eV, has peaks of 5.6 at 4.6 eV, 5.3 at 6.8 eV and 9.1 at 9.1 eV.", "Sunlight (AM1.5G) offers 1.2 mA/cm² above the band gap of 3.13 eV, of which a film 500 nm thick on a mirror, with no reflection at its front, absorbs 1.1. With only the radiative loss of a perfect absorber with that gap, a film's efficiency would be 2.9%."]}, "run_times": {"this_property": ["HSE06 single point with band energies (28 atoms, 30 k-points, bands at 5 k-points, spin-polarised): 59 s on 16 vCPUs (AMD EPYC).", "r²SCAN+U+rVV10 single point with independent-particle optics (28 atoms, 120 k-points, 60-point k-mesh for the optics, 217 bands, k·p interpolation between the k-points, spin-polarised): 67 s on 16 vCPUs (AMD EPYC).", "r²SCAN+U+rVV10 single point with independent-particle optics (28 atoms, 120 k-points, 1 k-point for the optics, 69 empty bands, spin-polarised): 52 s on 16 vCPUs (AMD EPYC).", "Together these used 47 vCPU-minutes."]}}